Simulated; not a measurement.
{"formula": "RbTmO2", "space_group": "R-3m", "property": "large polarons", "method": {"name": "r²SCAN, by Fröhlich's model and Feynman's solution of it, from the band masses, the Born charges and the vibrations at Γ", "program": "our DFT code", "known_error": "In our tests on six simple semiconductors and halides, the electrons' coupling lay within 20% of the value that follows from measurements in five (listed by Devreese, arXiv:cond-mat/0004497) and was half of it in CuCl (whose measured phonon we took from memory), and holes, edges of d or f bands and compounds of Pb, Bi or Po weren't tested; none of those tests used our PAW files with 4f in the core."}, "notes": ["With 4f held in the core, the band edges are those of the other electrons, and the real crystal may have a 4f level between them.", "Masses are in electron masses, at the polar phonons' energy from each band edge, and α is the Fröhlich coupling. The model leaves out short-range forces, which can trap a carrier whatever its α.", "Here k is in the reciprocal vectors of the cell that is given.", "The remaining notes are on the crystal's structure and ground state.", "Tm is calculated as trivalent, with its 4f electrons held in the core, so their moment and levels are left out. Its PAW file is pslibrary's, regenerated with an added f projector that was set by agreement with VASP.", "Tm's empty 4f level may really lie below the conduction band, and narrow the gap.", "The gap in r²SCAN is usually too narrow, unless a real 4f level lies inside it."], "structure": {"cell": {"a": 3.413, "c": 19.455}, "sites": [["Rb", "3a", 0, 0, 0], ["Tm", "3b", 0, 0, 0.5], ["O", "6c", 0, 0, 0.2244]], "relaxed_in": "r²SCAN", "starting_structure": "a measured one from the Crystallography Open Database"}, "values": {"electron_frohlich_coupling": 2.57, "electron_polaron_binding_meV": 157, "electron_polaron_mass_m_e": 0.99, "hole_frohlich_coupling": null, "hole_polaron_binding_meV": null, "hole_polaron_mass_m_e": null, "mean_longitudinal_polar_phonon_meV": 59}, "ground_state": {"method": "r²SCAN", "program": "our DFT code", "energy_above_hull_meV_per_atom": 0, "magnetic_order_without_4f_moments": "none"}, "notes_on_the_results": {"notes": ["ε∞ is 3.44 and ε₀ is 13.9, and 1/ε∞ − 1/ε₀, as a mean over directions, is 0.218. The longitudinal polar modes that screen most lie at about 63 meV.", "Electrons, at the zone-boundary point k = (0, 0.5, 1): the conductivity mass is 0.56, and α uses ⟨√m⟩² = 0.59. Summed over the polar modes, α is 2.57, and with a mean phonon of 59 meV the length √(ħ/2mω) is 10.4 Å. The polaron is bound by 157 meV, and its mass is 0.99.", "Holes, at Γ: the conductivity mass is 1.6, and α uses ⟨√m⟩² = 1.7, over 2 bands. Summed over the polar modes, α is 4.39, and with a mean phonon of 58 meV the length √(ħ/2mω) is 6.1 Å. The polaron is bound by 273 meV, and its mass is 8.2. With the band's anisotropy, the coupling is taken to add to the polaron's mass as α = 5.42 would in a round band. The bands' mixing, which is left out, would make the polaron heavier. By direction and band, the masses run from about 0.42 to 5.9 or more, so one mass stands for them only roughly. None of these numbers for the holes counts as a value, since in r²SCAN another valley at a point near k = (0.27, 0, 1), or a flat stretch of the band, lies within 0.05 eV of their edge, and the model leaves that out."]}, "run_times": {"this_property": ["Our DFT code, r²SCAN DFPT Γ-point phonons, permittivity and Born charges with their ground state (4 atoms, 196 k-points, 256-point k-mesh for the field's response in a reduced basis, 672-point k-mesh for the sum of the electric susceptibility): 2.7 min on 4 vCPUs (Intel Xeon).", "Our DFT code, r²SCAN single point with band energies, 4 runs (4 atoms, 196 k-points): from 6 s (bands at 11 k-points) to 9 s (bands at 56 k-points) on 4 vCPUs, summing to 30 s.", "Together these used 13 vCPU-minutes."]}}